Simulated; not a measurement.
{"formula": "Pd15Zn4Sb", "space_group": "P4/mmm", "property": "plasma frequency and Fermi velocity", "method": {"name": "r²SCAN", "program": "The DFT code and BoltzTraP2 26.3.1", "known_error": "In our tests on 28 metals, its plasma frequencies missed the measured ones by 13% in the median and were mostly too high, most of all in the magnets Fe and FeSn, at 1.7 and 2.6 times the measured."}, "notes": ["BoltzTraP2 interpolated the bands from 8330 irreducible k-points. The sums over the Fermi surface are at 300 K, without spin–orbit coupling. The plasma frequency is Drude's, unscreened. All electrons are taken to have one mean free path λ, which isn't calculated. Correlations that make electrons heavier are left out."], "values": {"plasma_frequency_eV": 3.8, "rms_fermi_velocity_1e5_m_per_s": 3.01, "resistivity_times_mean_free_path_1e-16_ohm_m2": 13.1, "lowest_plasma_frequency_eV": 3.32, "highest_plasma_frequency_eV": 4.02, "resistivity_times_mean_free_path_along_best_axis_1e-16_ohm_m2": 11.8, "resistivity_times_mean_free_path_along_worst_axis_1e-16_ohm_m2": 16.8}, "structure": {"cell": {"a": 3.932, "c": 19.234}, "sites": [["Pd", "1a", 0, 0, 0], ["Pd", "2e", 0, 0.5, 0.5], ["Pd", "2g", 0, 0, 0.2052], ["Pd", "2g", 0, 0, 0.4023], ["Pd", "4i", 0, 0.5, 0.106], ["Pd", "4i", 0, 0.5, 0.3043], ["Zn", "2h", 0.5, 0.5, 0.2064], ["Zn", "2h", 0.5, 0.5, 0.4016], ["Sb", "1c", 0.5, 0.5, 0]], "relaxed_in": "r²SCAN", "starting_structure": "a calculated one from the Alexandria database"}, "ground_state": {"method": "r²SCAN", "program": "dft", "energy_above_hull_meV_per_atom": 51, "magnetic_order": "none"}, "notes_on_the_results": {"notes": ["The plasma frequency is 4.02 eV in the ab plane and 3.32 along c, with a root mean square of 3.80. On their own k-mesh, these sums have 0.91 states per eV and atom at the Fermi level.", "The resistivity times λ is 11.8 × 10⁻¹⁶ Ω m² in the ab plane and 16.8 along c, with a harmonic mean of 13.1."]}, "run_times": {"this_property": ["r²SCAN single point with band energies, 35 runs (20 atoms, 144 k-points): from 17 s (bands at 44 k-points) to 1.9 min (bands at 320 k-points) on 16 vCPUs, summing to 38 min.", "BoltzTraP2, band interpolation and Boltzmann transport, 6 runs (20 atoms): from 6 s (14 bands, 200 irreducible k-points) to 2.2 min (15 bands, 3,125 irreducible k-points) on 4 vCPUs (AMD EPYC), summing to 3.3 min.", "BoltzTraP2, band interpolation and Boltzmann transport (20 atoms, 15 bands, 8,330 irreducible k-points): 5.5 min on 32 vCPUs (AMD EPYC).", "Together these used 13 vCPU-hours."]}}